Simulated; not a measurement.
{"formula": "Co4Ir3", "space_group": "P-1", "property": "relaxed structure and formation energy", "method": {"name": "r²SCAN", "program": "dft", "known_error": "On magnetic metals in our tests, it missed measured formation enthalpies by 0.08 eV per atom and volumes by 2% on average. Its competing phases and elements may have used any of our builds. Put on one zero, their energies agreed within 0.13 meV per atom in nine of ten, but about one magnetic run in fifty ended in another state."}, "notes": ["A learned potential took the relaxation's first steps, and DFT finished it. No distortion of lower symmetry was looked for, except any that an order of spins or orbitals brings, so the crystal may be unstable against one.", "The values with spin–orbit coupling rest on a further run, with no atom moved and the spins started along c. All the others leave it out.", "The hull is built from a list of measured and predicted phases of these elements, in the same method. Most of those were relaxed by a learned potential and then loosely by DFT, which in a few left the potential's cell as it was.", "In our tests the cohesive energies of 22 transition metals missed by 0.4 eV per atom on average, and a compound carries its elements' errors in proportion.", "The states at the Fermi level are averaged over about 0.1 eV.", "A label such as Co1 counts that element's sites, in the structure's order.", "The formation energy is relative to ferromagnetic fcc Co (lower in r²SCAN than its usual form) and fcc Ir.", "Our list of phases has no other structure of this formula, so none was compared.", "r²SCAN puts the magnetic metals Cr, Fe and Co too low in energy beside many of their compounds, so one that has been made can seem unstable, most of all where that element is among its competing phases. In our tests, the formation energies of CoSb, Co₂P, Zr₂Co, HfCo₂, FeGe, FeSi and Cr₃Si lay about 0.1 to 0.2 eV per atom above measured ones, but those of Pt's alloys with Cr or Fe (CrPt₃, FePt, FePt₃ and Fe₃Pt) lay about as far below.", "The magnetic orders were compared without spin–orbit coupling, which is strong on Ir, and can change which is lowest.", "r²SCAN can give a metal moments that are too large, or that the real one lacks, and can choose the wrong order."], "structure": {"cell": {"a": 5.213, "b": 5.919, "c": 6.416, "alpha": 111.63, "beta": 91.58, "gamma": 103.18}, "sites": [["Co", "1a", 0, 0, 0], ["Co", "1d", 0.5, 0, 0], ["Co", "2i", 0.0724, 0.2824, 0.4253], ["Co", "2i", 0.2138, 0.8597, 0.2828], ["Co", "2i", 0.3542, 0.4228, 0.143], ["Ir", "2i", 0.1406, 0.5817, 0.8598], ["Ir", "2i", 0.2793, 0.1438, 0.722], ["Ir", "2i", 0.429, 0.7168, 0.5702]], "relaxed_in": "r²SCAN", "before_relaxation": {"source": "a calculated one from the Alexandria database", "space_group": "P-1", "cell": {"a": 5.178, "b": 5.871, "c": 6.372, "alpha": 111.65, "beta": 91.39, "gamma": 103.08}, "sites": [["Co", "1a", 0, 0, 0], ["Co", "1d", 0.5, 0, 0], ["Co", "2i", 0.071, 0.2823, 0.4247], ["Co", "2i", 0.2131, 0.8578, 0.2825], ["Co", "2i", 0.3538, 0.4243, 0.1422], ["Ir", "2i", 0.1418, 0.577, 0.8584], ["Ir", "2i", 0.2807, 0.1427, 0.7189], ["Ir", "2i", 0.429, 0.7161, 0.5705]]}}, "values": {"formation_energy_eV_per_atom": 0.078, "energy_above_hull_meV_per_atom": 78, "cohesive_energy_eV_per_atom": 5.68, "band_gap_eV": 0.0, "states_at_fermi_level_per_eV_per_atom": 0.93, "unenhanced_sommerfeld_coefficient_mJ_per_K2_per_mol_of_atoms": 2.18, "density_g_per_cm3": 15.17, "volume_Å3_per_atom": 12.7, "magnetic_order": "ferromagnetic", "kind_of_order_is_decided_in_this_method": true, "net_moment_μB_per_formula_unit": 10.63, "formation_energy_with_spin_orbit_eV_per_atom": 0.074, "band_gap_with_spin_orbit_eV": 0.0, "states_at_fermi_level_with_spin_orbit_per_eV_per_atom": 1.0, "dimensions_of_bonding": 3, "is_polar": false, "nearest_neighbours_Å": {"Co–Ir": 2.56, "Co–Co": 2.57}, "neighbours": {"Co1": "8 Co (2 at 2.57, 4 at 2.58 and 2 at 2.61 Å) and 4 Ir at 2.59 Å [cuboctahedron]", "Co2": "6 Ir (2 at 2.57, 2 at 2.59 and 2 at 2.61 Å) and 6 Co (2 at 2.61 and 4 at 2.63 Å) [cuboctahedron]", "Co3, Co4 and Co5": "7 Ir at 2.56 to 2.66 Å and 5 Co at 2.57 to 2.70 Å [cuboctahedron]", "Ir1 and Ir2": "9 Co at 2.56 to 2.66 Å and 3 Ir at 2.66 to 2.69 Å [cuboctahedron]", "Ir3": "8 Co at 2.58 to 2.63 Å and 4 Ir (2 at 2.66, 1 at 2.67 and 1 at 2.69 Å) [cuboctahedron]"}, "lowest_mixture_of_other_formulas": [{"formula": "Co", "share_of_atoms": 0.571}, {"formula": "Ir", "share_of_atoms": 0.429}], "energy_above_that_mixture_meV_per_atom": 78}, "run_times": {"relaxation_and_ground_state": ["The learned potential PET-OMat, first guess at the structure, which DFT may not use (14 atoms): 8 s on 4 vCPUs (AMD EPYC).", "r²SCAN single point (14 atoms, 60 k-points, spin-polarised): 34 s on 4 vCPUs (AMD EPYC).", "r²SCAN single point, 55 runs: from 11 s (14 atoms, 280 k-points, light settings) to 2.8 min (28 atoms, 288 k-points, spin-polarised) on 16 vCPUs (AMD EPYC), summing to 44 min.", "r²SCAN relaxation, 8 runs (spin-polarised): from 87 s (14 atoms, 240 k-points, 6 steps) to 4.0 min (28 atoms, 120 k-points, 10 steps) on 16 vCPUs (AMD EPYC), summing to 17 min.", "r²SCAN single point with band energies, 3 runs (14 atoms, 576 k-points, bands at 218 k-points, spin-polarised): 96 s to 1.8 min each on 16 vCPUs (AMD EPYC), summing to 5.1 min.", "r²SCAN single point with density of states (14 atoms, 120 k-points, 960-point k-mesh for the density of states, spin-polarised): 42 s on 16 vCPUs (AMD EPYC).", "r²SCAN+SOC single point with density of states (14 atoms, 120 k-points, 960-point k-mesh for the density of states): 3.7 min on 16 vCPUs (AMD EPYC).", "Together these used 19 vCPU-hours."]}}